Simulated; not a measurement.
{"material": "amorphous SiO₂/largely crystalline HfO₂ with an oxide layer of 50% Ge and 50% Lu", "family": "dipole layers between amorphous silica and largely crystalline hafnia", "design": {"dopant": "Ge", "codopant": "Lu", "share": 50}, "added_cations_1e14_per_cm2": {"Ge": 3.63, "Lu": 3.63}, "method": "Learned potentials made this structure. NEP89 quenched the two films, and PET-MAD relaxed them, and then, with every mass set to 25 u, melted the middle of the stack at 5000 K, held it at 3200 K for 4.5 ps, cooled it to 1400 K in 9 ps and then to 100 K, and relaxed it. r²SCAN at 500 eV (PAW, Γ point, dipole correction) then relaxed it for up to 12 steps, towards 0.12 eV/Å. Atoms tagged 0 stayed where the potentials put them, and those tagged 2 moved as one body. The undoped stacks' and crystalline oxides' values were calculated beforehand in the DFT code, with the same PAW files. A threshold shift is the vacuum step of a blank, which is the same stack with a layer of HfO₂, less this stack's.", "check_against_measurements": "This method missed its check: for six elements, differences between mean shifts were 0.32 V off, where 0.25 was allowed and predicting no change gives 0.44. That supports a large change's direction, and not its size. The other quantities are unchecked. No measured shift was compared for Ge. No measured shift was compared for Lu.", "limits": "There is no silicon channel, gate metal or fixed charge, and the layer was put at the interface by hand. The potentials have no explicit long-range electrostatics. PET-MAD's energies favour large dipoles more than r²SCAN's do, so it probably exaggerates differences between layers. The slab's free faces can set its gap. The melt's height is fixed by an assumed volume for each oxide, which the added thickness mostly repeats.", "note": "This is one small glass. Its step scatters from glass to glass by 0.6 to 1.2 V, depending on the layer, so only the mean of many is a prediction. A state's shares are as the DFT code divides it among the atoms, and another division would give other shares.", "zero_of_the_shifts": "The blank only adds HfO₂ to HfO₂, which should shift nothing, yet its vacuum step lies 0.26 ± 0.05 V from that of the stack with no layer, for an unknown cause. So the zero of these shifts is unsure by about that much, and those from the blank were mostly more negative than the measured ones. This layer's mean shift is negative from the blank and positive from the stack with no layer, so the calculation doesn't show which way it moves a threshold.", "threshold_shift_of_all_cells_V": {"mean": -0.124, "standard_error": 0.075, "cells": 124, "mean_from_the_stack_with_no_layer": 0.142}, "r2SCAN": {"vacuum_step_hafnia_less_silica_eV": -0.185, "slab_gap_eV": 3.123, "highest_filled_state_shares": {"O": 0.91, "Si": 0.0, "Hf": 0.05, "Lu": 0.04, "Ge": 0.0}, "lowest_empty_state_shares": {"O": 0.58, "Si": 0.03, "Hf": 0.07, "Lu": 0.03, "Ge": 0.3}, "threshold_shift_V": -1.4, "largest_force_left_eV_per_angstrom": 0.148, "dopants": {"Ge": {"effective_coordination_number": 4.38, "oxygen_bond_angstrom": 1.8, "share_of_its_oxygens_on_Si": 0.31, "share_of_its_oxygens_on_Hf": 0.62}, "Lu": {"effective_coordination_number": 5.53, "oxygen_bond_angstrom": 2.226, "share_of_its_oxygens_on_Si": 0.27, "share_of_its_oxygens_on_Hf": 0.73}}, "Si_O_Si_bridges": 43, "oxygens_on_one_Si": 10, "O_O_bonds": 0}, "structure_from_the_learned_potentials": {"cell_angstrom": [10.5, 10.5, 29.0], "elements": "O O Si O O O O Si O O O Si O O O Si O Si Si O O O O O O O Si O Si Si O O O Si O O Si O Si O Si O O O O Si O O Si O Si O O O O Si O O Si O O Si Si O O Si Si O Si Si O O O Hf O Hf O Hf Hf Hf Hf Hf O O O O O Hf O O O O O O O Hf O Hf O Hf O Hf O O Hf O Hf O Hf O O O Hf O O O O Hf O O O O O Hf O Hf Hf O O O Hf O Hf O O O O Hf O Hf O O O O O O Lu Ge Ge O O O O O Ge Lu Ge O O O Lu O O O Lu O", "tags": "0111011001111001111101001101100101010000011001100000110001111011000011011112221212222212111212112221222111221211112221221212112112111111222221211111111111111111111111", "positions_angstrom": [[8.967, 6.445, 8.315], [9.06, 9.593, 14.768], [5.818, 2.615, 12.092], [5.01, 6.706, 9.954], [9.405, 0.626, 8.202], [0.786, 6.593, 11.862], [9.389, 5.098, 10.537], [9.169, 3.607, 6.446], [5.308, 5.463, 5.488], [9.271, 7.851, 17.168], [7.867, 8.925, 12.538], [7.637, 7.434, 11.996], [4.33, 8.649, 11.621], [7.286, 8.563, 8.079], [1.901, 3.538, 7.728], [0.744, 2.062, 11.047], [8.638, 0.974, 13.072], [2.017, 4.309, 9.122], [9.602, 0.017, 9.657], [2.728, 9.435, 9.773], [4.008, 9.13, 7.568], [3.563, 4.753, 9.281], [6.119, 5.39, 7.92], [0.86, 5.498, 8.989], [3.348, 0.709, 11.403], [6.542, 0.035, 14.266], [3.455, 10.267, 8.564], [9.746, 2.631, 11.263], [3.036, 9.603, 11.368], [6.698, 5.622, 6.369], [3.082, 10.198, 5.406], [0.495, 0.614, 10.318], [2.336, 0.606, 7.74], [7.97, 10.081, 13.661], [7.866, 4.524, 6.021], [4.809, 2.936, 10.821], [9.377, 0.523, 6.575], [7.292, 7.122, 6.013], [1.704, 3.716, 6.126], [3.676, 7.601, 5.273], [1.979, 0.696, 6.145], [1.961, 9.35, 12.547], [6.129, 6.942, 12.426], [3.804, 6.419, 7.452], [4.608, 0.813, 9.086], [4.045, 3.494, 14.612], [8.349, 0.609, 10.527], [8.884, 2.026, 6.122], [8.414, 7.812, 8.99], [9.402, 3.874, 8.032], [4.685, 5.792, 8.644], [0.396, 0.261, 5.997], [1.613, 3.192, 10.269], [5.127, 3.089, 13.442], [2.661, 4.949, 5.563], [9.754, 5.168, 8.937], [0.123, 4.007, 5.764], [1.26, 1.892, 12.599], [8.447, 1.772, 11.668], [3.702, 6.149, 12.339], [7.723, 7.387, 10.401], [7.172, 8.71, 6.445], [10.023, 5.636, 11.938], [5.847, 0.992, 11.685], [8.358, 9.813, 6.076], [4.127, 9.036, 5.952], [3.829, 6.07, 5.87], [2.122, 2.226, 5.569], [4.713, 7.062, 11.518], [4.625, 1.317, 10.622], [5.762, 9.239, 5.779], [9.56, 8.9, 9.454], [5.495, 4.185, 18.168], [7.399, 3.112, 18.093], [3.764, 9.719, 20.047], [3.868, 9.423, 22.193], [0.367, 5.542, 23.673], [2.115, 1.587, 23.296], [5.911, 0.849, 15.982], [7.364, 4.179, 22.203], [5.566, 5.72, 19.569], [2.117, 6.839, 23.301], [9.106, 5.589, 21.721], [7.368, 7.987, 23.727], [9.104, 0.339, 21.709], [0.366, 7.985, 23.723], [7.288, 10.162, 16.796], [0.366, 4.176, 22.198], [7.562, 9.822, 20.149], [2.757, 2.062, 17.821], [7.518, 1.758, 19.535], [5.619, 8.309, 21.912], [3.639, 4.296, 19.834], [2.115, 5.588, 21.717], [5.264, 7.313, 16.958], [0.352, 8.617, 18.344], [7.364, 2.734, 23.725], [7.366, 9.425, 22.193], [9.113, 3.063, 21.909], [9.032, 5.688, 19.655], [9.115, 8.309, 21.909], [0.365, 9.424, 22.194], [7.36, 0.292, 23.667], [0.247, 4.598, 20.082], [7.053, 8.169, 17.426], [0.449, 9.679, 20.068], [9.112, 1.588, 23.295], [5.614, 3.062, 21.911], [2.201, 0.734, 19.689], [5.617, 5.591, 21.719], [1.917, 7.42, 17.997], [9.394, 2.4, 17.751], [10.379, 4.102, 16.88], [0.762, 7.898, 14.552], [3.868, 0.289, 23.666], [2.118, 3.06, 21.906], [0.366, 2.732, 23.718], [9.343, 0.78, 19.634], [5.613, 0.34, 21.707], [3.866, 7.984, 23.723], [7.34, 4.427, 20.07], [2.116, 8.309, 21.909], [5.526, 1.715, 17.981], [5.618, 6.838, 23.305], [1.83, 0.108, 15.191], [9.352, 7.381, 15.249], [5.614, 1.585, 23.296], [0.016, 7.043, 19.56], [3.9, 6.773, 19.52], [0.358, 0.292, 23.666], [5.846, 0.326, 19.646], [4.54, 4.891, 15.194], [1.9, 5.79, 19.38], [5.746, 9.213, 18.54], [8.713, 4.801, 17.836], [1.493, 4.716, 17.743], [7.363, 5.542, 23.683], [9.115, 6.84, 23.305], [3.863, 2.732, 23.725], [3.866, 4.176, 22.2], [2.113, 0.337, 21.713], [0.532, 1.751, 19.883], [3.866, 5.542, 23.675], [7.213, 6.85, 19.059], [9.745, 10.32, 17.895], [2.473, 3.894, 14.108], [3.788, 8.499, 18.171], [4.208, 2.925, 18.7], [2.864, 0.722, 16.557], [8.766, 6.454, 12.712], [0.14, 4.519, 13.026], [7.338, 2.298, 16.173], [3.341, 7.891, 14.545], [4.264, 10.18, 16.476], [2.051, 9.078, 14.3], [1.986, 6.174, 13.521], [0.888, 3.099, 13.788], [2.04, 10.13, 17.885], [7.33, 7.352, 15.388], [10.119, 5.565, 15.533], [9.121, 0.874, 16.201], [4.042, 1.726, 20.002], [4.0, 2.093, 15.482], [0.139, 2.642, 15.291], [5.229, 6.83, 14.924], [7.37, 2.99, 11.899]]}, "structure_after_r2SCAN": {"cell_angstrom": [10.5, 10.5, 29.0], "elements": "O O Si O O O O Si O O O Si O O O Si O Si Si O O O O O O O Si O Si Si O O O Si O O Si O Si O Si O O O O Si O O Si O Si O O O O Si O O Si O O Si Si O O Si Si O Si Si O O O Hf O Hf O Hf Hf Hf Hf Hf O O O O O Hf O O O O O O O Hf O Hf O Hf O Hf O O Hf O Hf O Hf O O O Hf O O O O Hf O O O O O Hf O Hf Hf O O O Hf O Hf O O O O Hf O Hf O O O O O O Lu Ge Ge O O O O O Ge Lu Ge O O O Lu O O O Lu O", "tags": "0111011001111001111101001101100101010000011001100000110001111011000011011112221212222212111212112221222111221211112221221212112112111111222221211111111111111111111111", "positions_angstrom": [[8.967, 6.445, 8.315], [9.217, 9.661, 14.518], [5.864, 2.788, 11.919], [5.016, 6.703, 9.956], [9.405, 0.626, 8.202], [0.866, 6.2, 12.213], [9.401, 5.158, 10.538], [9.169, 3.607, 6.446], [5.308, 5.463, 5.488], [9.444, 7.974, 16.903], [7.99, 8.993, 12.33], [7.686, 7.472, 11.949], [4.472, 8.768, 11.518], [7.286, 8.563, 8.079], [1.901, 3.538, 7.728], [0.743, 2.011, 10.894], [8.736, 1.097, 12.919], [2.02, 4.316, 9.116], [9.598, -0.02, 9.638], [2.733, 9.422, 9.749], [4.008, 9.13, 7.568], [3.556, 4.773, 9.267], [6.119, 5.39, 7.92], [0.86, 5.498, 8.989], [3.343, 0.748, 11.37], [6.657, 0.063, 14.02], [3.455, 10.267, 8.564], [9.743, 2.603, 10.842], [3.106, 9.627, 11.313], [6.698, 5.622, 6.369], [3.082, 10.198, 5.406], [0.523, 0.515, 10.262], [2.336, 0.606, 7.74], [8.099, 10.149, 13.451], [7.866, 4.524, 6.021], [4.818, 3.001, 10.664], [9.377, 0.523, 6.575], [7.292, 7.122, 6.013], [1.704, 3.716, 6.126], [3.676, 7.601, 5.273], [1.979, 0.696, 6.145], [2.045, 9.27, 12.459], [6.18, 7.024, 12.422], [3.804, 6.419, 7.452], [4.608, 0.813, 9.086], [4.004, 3.697, 14.294], [8.314, 0.557, 10.472], [8.884, 2.026, 6.122], [8.414, 7.812, 8.99], [9.402, 3.874, 8.032], [4.685, 5.792, 8.644], [0.396, 0.261, 5.997], [1.688, 3.143, 10.218], [5.229, 3.486, 13.209], [2.661, 4.949, 5.563], [9.754, 5.168, 8.937], [0.123, 4.007, 5.764], [1.133, 1.853, 12.467], [8.48, 1.836, 11.483], [3.725, 6.361, 12.4], [7.702, 7.343, 10.362], [7.172, 8.71, 6.445], [9.97, 5.483, 12.036], [5.825, 1.137, 11.692], [8.358, 9.813, 6.076], [4.127, 9.036, 5.952], [3.829, 6.07, 5.87], [2.122, 2.226, 5.569], [4.755, 7.153, 11.506], [4.617, 1.376, 10.599], [5.762, 9.239, 5.779], [9.577, 8.866, 9.44], [5.645, 4.432, 17.685], [7.565, 3.378, 17.752], [3.925, 9.982, 19.602], [4.05, 9.672, 21.733], [0.548, 5.79, 23.213], [2.297, 1.835, 22.836], [6.115, 1.06, 15.668], [7.545, 4.428, 21.743], [5.701, 6.044, 19.016], [2.298, 7.087, 22.841], [9.288, 5.838, 21.262], [7.55, 8.235, 23.268], [9.286, 0.587, 21.25], [0.548, 8.233, 23.264], [7.484, 10.434, 16.519], [0.547, 4.424, 21.738], [7.765, 10.039, 19.641], [2.925, 2.326, 17.432], [7.652, 2.0, 19.173], [5.8, 8.557, 21.452], [3.859, 4.577, 19.405], [2.296, 5.837, 21.258], [5.537, 7.259, 16.933], [0.562, 8.854, 17.949], [7.545, 2.982, 23.266], [7.547, 9.673, 21.733], [9.294, 3.311, 21.45], [9.216, 5.987, 19.225], [9.297, 8.557, 21.449], [0.546, 9.672, 21.735], [7.542, 0.54, 23.208], [0.409, 4.822, 19.572], [7.302, 8.42, 17.2], [0.639, 9.937, 19.633], [9.293, 1.837, 22.836], [5.796, 3.311, 21.452], [2.381, 1.004, 19.269], [5.799, 5.839, 21.26], [2.105, 7.634, 17.563], [9.511, 2.59, 17.481], [10.64, 4.263, 16.679], [0.948, 8.125, 14.619], [4.049, 0.538, 23.206], [2.299, 3.308, 21.447], [0.548, 2.981, 23.259], [9.516, 1.036, 19.182], [5.795, 0.588, 21.248], [4.048, 8.232, 23.264], [7.513, 4.677, 19.568], [2.298, 8.558, 21.449], [5.692, 1.977, 17.59], [5.799, 7.086, 22.846], [2.024, 0.381, 14.837], [9.521, 7.476, 15.002], [5.795, 1.833, 22.836], [0.258, 7.299, 19.204], [4.025, 7.059, 19.218], [0.539, 0.54, 23.206], [6.03, 0.585, 19.216], [4.223, 5.156, 14.935], [2.09, 6.06, 18.991], [5.886, 9.444, 18.133], [8.92, 5.059, 17.394], [1.815, 4.936, 17.347], [7.544, 5.791, 23.224], [9.296, 7.088, 22.845], [4.044, 2.98, 23.266], [4.048, 4.424, 21.74], [2.294, 0.585, 21.253], [0.712, 2.001, 19.453], [4.047, 5.79, 23.215], [7.47, 7.158, 18.809], [9.946, 10.519, 17.464], [2.427, 3.95, 13.732], [3.939, 8.74, 17.808], [4.378, 3.195, 18.296], [3.049, 0.991, 16.192], [8.8, 6.52, 12.715], [-0.478, 4.116, 12.946], [7.512, 2.534, 15.776], [3.544, 8.126, 14.611], [4.444, 10.432, 16.142], [2.23, 9.25, 14.218], [2.165, 6.276, 13.868], [0.826, 3.144, 13.578], [2.217, 10.369, 17.475], [7.475, 7.545, 15.198], [10.546, 5.697, 15.197], [9.295, 1.119, 15.829], [4.221, 2.0, 19.603], [4.099, 2.291, 15.114], [0.36, 2.726, 15.199], [5.37, 6.958, 14.831], [7.423, 3.076, 11.67]]}, "run_times": ["melt and quench of 2 cells with the learned potential PET-MAD, 64 runs (166 atoms): 2,081 to 5,269 s each on 4 vCPUs (AMD EPYC, Intel Xeon).", "r²SCAN relaxation, 128 runs (166 atoms): 111 to 739 s each on 16 vCPUs (AMD EPYC, Intel Xeon).", "HSE06 single point, 4 runs (166 atoms): 415 to 2,049 s each on 16 vCPUs (AMD EPYC, Intel Xeon)."]}